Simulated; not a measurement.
{"formula": "MgSiP2", "space_group": "Pna2_1", "property": "dielectric response", "method": {"name": "r²SCAN perturbation theory, at 0 K", "program": "dft", "known_error": "In our tests against measurements, in r²SCAN, electronic permittivities of main-group and closed-shell compounds were typically 4% too high (65 crystals), and static ones under 20 were 4% off (85, mostly measured at room temperature)."}, "notes": ["The indices and the reflectance, at normal incidence, hold well below the gap and above the vibrations, and the polarisability is by Clausius and Mossotti's relation. A single permittivity is a mean over directions, and the single index and the reflectance follow from the mean electronic permittivity. The principal indices are listed lowest first, and the birefringence is their spread.", "Tensors have x along a and y in the plane of a and b, and a Born tensor is that of the atom at its site's listed position, with a row for each direction of the field. An element's sites are numbered in the structure's order.", "The listed frequencies are harmonic, at Γ and transverse, with each degenerate set given once. Stability away from Γ wasn't calculated.", "The static permittivity is for a cell that keeps its shape, so it leaves out any part from a piezoelectric strain.", "The remaining notes are on the crystal's structure and ground state.", "The gap in r²SCAN is typically 20 to 30% too narrow, by our tests."], "caution": "Some of these results are doubtful; see the notes after them.", "structure": {"cell": {"a": 6.574, "b": 8.04, "c": 6.349}, "sites": [["Mg", "4a", 0.0881, 0.1205, 0], ["Si", "4a", 0.0694, 0.626, 0.0038], ["P", "4a", 0.0524, 0.6072, 0.3593], ["P", "4a", 0.1029, 0.1458, 0.3997]], "relaxed_in": "r²SCAN", "starting_structure": "a calculated one from the Alexandria database"}, "values": {"static_permittivity": 10.1, "electronic_permittivity": 7.68, "ionic_permittivity": 2.37, "refractive_index": 2.77, "principal_refractive_indices": [2.734, 2.789, 2.792], "birefringence": 0.058, "reflectance_below_the_gap": 0.221, "electronic_polarisability_Å3_per_formula_unit": 13.8, "static_permittivity_tensor": [[10.0, 0, 0], [0, 9.75, 0], [0, 0, 10.4]], "electronic_permittivity_tensor": [[7.78, 0, 0], [0, 7.47, 0], [0, 0, 7.79]], "born_charges_e": [{"site": "Mg", "mean": 1.93, "tensor": [[1.79, 0.25, 0.03], [-0.01, 2.0, 0.13], [-0.12, -0.11, 2.0]]}, {"site": "Si", "mean": 2.33, "tensor": [[2.29, -0.38, -0.08], [0.28, 2.3, -0.47], [0.11, 0.36, 2.39]]}, {"site": "P1", "mean": -2.1, "tensor": [[-1.81, 0.04, 0.13], [-0.25, -2.22, 0.31], [0.02, 0.26, -2.27]]}, {"site": "P2", "mean": -2.16, "tensor": [[-2.27, 0.05, -0.08], [0.15, -2.08, -0.13], [-0.03, -0.03, -2.13]]}], "infrared_active_frequencies_cm-1": [99, 100, 128, 145, 152, 168, 173, 179, 201, 213, 242, 261, 309, 311, 311, 318, 331, 333, 336, 338, 342, 343, 375, 382, 439, 449, 451, 453, 472, 473, 486, 493, 499], "permittivity_that_each_adds": [0.0, 0.0, 0.0, 0.01, 0.0, 0.0, 0.0, 0.0, 0.03, 0.01, 0.03, 0.0, 0.04, 0.06, 0.23, 0.05, 0.02, 0.32, 0.29, 0.0, 0.0, 0.11, 0.06, 0.0, 0.02, 0.0, 0.19, 0.02, 0.0, 0.27, 0.21, 0.37, 0.01], "other_optical_frequencies_cm-1": [100, 144, 153, 177, 248, 282, 331, 346, 371, 454, 478, 486], "highest_polar_longitudinal_frequency_cm-1": 532}, "measured": ["Measured on MgSiP2 (I-42d): electronic permittivity 7.423 (single crystal, in the basal plane, ellipsometry).", "Measured on MgSiP2 (I-42d): electronic permittivity 7.622 (single crystal, along c, ellipsometry)."], "ground_state": {"method": "r²SCAN", "program": "dft", "energy_above_hull_meV_per_atom": 0, "magnetic_order": "none"}, "notes_on_the_results": {"notes": ["The k-mesh may be coarse for the vibrations. It wasn't refined further, since a small error in their forces would change the static permittivity by under 4%.", "Of the 2.37 that the ions add to the mean permittivity, 0.37 comes from the vibration at 493 cm⁻¹ (kinetic energy 57% Si and 43% P), 0.32 from that at 333 cm⁻¹ (53% P and 45% Mg) and 0.29 from that at 336 cm⁻¹ (50% P and 48% Mg). The lowest vibration that adds 0.1 or more is at 311 cm⁻¹ (55% Mg, 26% Si and 20% P), and adds 0.23. The polar vibrations' mean frequency, weighted by what each adds and taken over inverse squares, is 380 cm⁻¹. That leaves out those under 309 cm⁻¹, which together add only 0.09.", "The lowest optical vibration's kinetic energy is 53% P and 38% Mg, and the highest one's 56% Si and 44% P."]}, "run_times": {"this_property": ["r²SCAN DFPT Γ-point phonons, permittivity and Born charges with their ground state (16 atoms, 48 k-points, 180-point k-mesh for the density and further k-points of its own for the field's response): 90 s on 16 vCPUs (AMD EPYC)."]}}